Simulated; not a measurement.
{"formula": "Cu3Co(PO4)4", "space_group": "Pm", "property": "surface energy and work function", "of": {"face": "(0 0 1)", "terminations": ["O, with P at 1.53 Å and O at 1.86 Å beneath it as cut", "O, with P at 1.51 Å and O at 1.79 Å beneath it as cut"]}, "method": {"name": "r²SCAN on a slab", "program": "dft", "known_error": "In our r²SCAN tests on four faces of Fe and Ni, work functions were 0.25 to 1.0 eV too low, and Fe's mean surface energy matched measurement; other magnets' are untested."}, "notes": ["The slab was started in the crystal's magnetic order, and no other was tried at the face.", "The surface stress is rough: in our test on one face of a metal, it went from 0.8 to 1.9 N/m with the mesh and the thickness.", "The moments are sizes, for each element's outermost atoms, however deep those lie. Each is within a sphere whose radius is about 0.4 of its atom's shortest bond, so a change in that bond at the face changes the value by that alone.", "The cut isn't flat, but goes round some atoms.", "The cut breaks 3.4 Co–O (1.90 Å) and 3.4 Cu–O (1.83 Å) bonds per nm², for the two new faces together.", "The slab's two sides differ, so its energy and stress are their means, and any pair of numbers is in the order of the terminations.", "The slab's atoms weren't shaken in DFT, so any distortion that orders the orbitals at the face may have been missed. In our tests with a U on six faces whose ions have a choice of orbitals, shaking lowered two surface energies, by 12 and 23%.", "The slab is bare and stoichiometric. A learned potential (PET-OMat) chose its cut and starting positions, from which r²SCAN relaxed it, with its middle held. A reconstruction may have been missed, and no other thickness was tried.", "The remaining notes are on the crystal's structure and ground state.", "r²SCAN can choose the wrong magnetic order, or give one to a crystal that really has none."], "caution": "Some of these results are doubtful; see the notes after them.", "values": {"mean_surface_energy_J_per_m2": 0.75, "work_function_eV": [9.17, 8.35], "mean_tensile_surface_stress_averaged_over_directions_N_per_m": 1.2, "outer_atoms_move_out_from_slab_middle_A": [{"O": 0.13}, {"O": 0.17}], "moment_within_spheres_of_topmost_atoms_μB": [{"Co": 2.8}, {"Co": 2.89}], "their_moment_within_spheres_in_the_crystal_μB": [{"Co": 2.88}, {"Co": 2.88}]}, "structure": {"cell": {"a": 5.017, "b": 5.908, "c": 9.916, "beta": 93.27}, "sites": [["Cu", "1a", 0, 0, 0], ["Cu", "1a", 0.2333, 0, 0.4996], ["Cu", "1b", 0.5051, 0.5, 0.8791], ["Co", "1b", 0.8267, 0.5, 0.394], ["P", "1a", 0.4219, 0, 0.8044], ["P", "1a", 0.8061, 0, 0.2921], ["P", "1b", 0.3282, 0.5, 0.5796], ["P", "1b", 0.957, 0.5, 0.0816], ["O", "1a", 0.1108, 0, 0.3254], ["O", "1a", 0.1238, 0, 0.8286], ["O", "1a", 0.4509, 0, 0.6504], ["O", "1a", 0.7726, 0, 0.1377], ["O", "1b", 0.0185, 0.5, 0.2341], ["O", "1b", 0.2746, 0.5, 0.7302], ["O", "1b", 0.6221, 0.5, 0.5583], ["O", "1b", 0.6526, 0.5, 0.0531], ["O", "2c", 0.0943, 0.2988, 0.0149], ["O", "2c", 0.1602, 0.3065, 0.5063], ["O", "2c", 0.5796, 0.1987, 0.8697], ["O", "2c", 0.6747, 0.2094, 0.3535]], "relaxed_in": "r²SCAN", "starting_structure": "a calculated one from the Materials Project", "slab": {"atoms": 96, "thickness_A": 19.8, "surface_cell": {"a": 7.75, "b": 7.75, "gamma": 99.3}}}, "ground_state": {"method": "r²SCAN", "program": "dft", "energy_above_hull_meV_per_atom": 89, "magnetic_order": "antiferromagnetic"}, "notes_on_the_results": {"notes": ["The work function lies outside the usual range, so it may be wrong.", "In r²SCAN+U (U = 2.3 eV on Co) the crystal has a gap of 0.07 eV. Here it's relaxed and cut without the U, which our slabs keep only for closed shells, or for magnets with a clear gap. The slab's d or f electrons may still have settled in other orbitals than the crystal's, which isn't checked directly.", "The remaining notes are on the crystal's structure and ground state.", "Without a U, the gap in r²SCAN of a compound with moments on an open d shell can be several times too narrow."]}, "run_times": {"this_property": ["The learned potential PET-OMat, first guess at the structure, which DFT may not use (48 atoms): 13 s on 4 vCPUs (AMD EPYC).", "The learned potential PET-OMat, screening and relaxations of candidate slabs, 4 runs: from 3.2 min (at most 96 atoms, 1 face) to 15 min (at most 200 atoms, 8 faces) on 16 vCPUs (AMD EPYC), summing to 30 min.", "r²SCAN relaxation in a fixed cell, 4 runs (spin-polarised, cell with vacuum): from 12 min (96 atoms, 16 k-points, 12 steps) to 47 min (96 atoms, 25 k-points, 26 steps) on 16 vCPUs (Intel Xeon), summing to 1.8 h.", "r²SCAN single point, 7 runs (spin-polarised): from 5.2 min (48 atoms, 375 k-points) to 21 min (96 atoms, 30 k-points, cell with vacuum) on 16 vCPUs, summing to 78 min.", "r²SCAN single point with band energies (96 atoms, 30 k-points, bands at 14 k-points, spin-polarised, cell with vacuum): 27 min on 16 vCPUs (Intel Xeon).", "Together these used 65 vCPU-hours.", "These runs were for 4 cuts of its faces together."]}}